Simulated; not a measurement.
{"formula": "LiNiPO4", "space_group": "Pnma", "property": "the optical frequencies, with the atoms that move in each", "method": {"name": "lattice dynamics at Γ, starting from the crystal as relaxed in PBEsol", "program": "our DFT code", "run_in": "PBEsol", "as_run": ["Our DFT code calculated the vibrations at Γ by perturbation theory in PBEsol, for the relaxed crystal, in its magnetic order."], "in_general": "The harmonic frequencies at the zone centre of the primitive cell are calculated in the ground state's own method and magnetic order, for a metal or an insulator. They leave out the longitudinal shift, anharmonicity and the rest of the zone, so they can't show that a crystal is stable. Against 15 or more crystals' measurements, r²SCAN's and HSE06's highest frequency was typically 2 or 3% off, more if soft. Our DFT code gives the force constants, or VASP the forces on displaced atoms, from which our own scripts take them. The scripts impose the crystal's symmetry and the acoustic sum rule, and find the modes."}, "notes": ["Our DFT code calculated the vibrations at Γ by perturbation theory in PBEsol, for the relaxed crystal, in its magnetic order."], "structure": {"cell": {"a": 9.946, "b": 5.821, "c": 4.666}, "sites": [["Li", "4a", 0, 0, 0], ["Ni", "4c", 0.2265, 0.25, 0.4889], ["P", "4c", 0.4053, 0.25, 0.9224], ["O", "4c", 0.0501, 0.25, 0.7009], ["O", "4c", 0.4022, 0.25, 0.2504], ["O", "8d", 0.1678, 0.5396, 0.279]], "relaxed_in": "PBEsol", "starting_structure": "a measured one from the Crystallography Open Database"}, "values": {"lowest_optical_vibration_at_Γ_in_cm⁻¹": 110, "highest_vibration_at_Γ_without_the_longitudinal_shift_in_cm⁻¹": 1085}, "notes_on_the_results": {"notes": ["Optical vibrations at Γ in cm⁻¹, each with the element that has the largest share of its kinetic energy: 110 (53% Ni), 117 (59% Ni), 127 (43% O), 159 (54% O), 165 (67% Ni), 171 (60% Ni), 179 (43% O), 180 (92% O), 180 (44% O), 186 (72% Li), 190 (78% Ni), 191 (84% O), 195 (75% Ni), 201 (92% Ni), 212 (47% Li), 220 (43% O), 224 (41% O), 237 (44% O), 239 (78% O), 244 (57% O), 246 (61% O), 250 (78% O), 256 (36% Li), 257 (66% Li), 258 (55% O), 261 (98% Li), 264 (89% Li), 281 (43% O), 289 (63% Li), 296 (65% O), 296 (54% Ni), 298 (49% Ni), 301 (89% O), 312 (95% O), 315 (91% O), 321 (63% O), 321 (80% O), 337 (87% O), 344 (91% O), 352 (66% Li), 365 (58% Li), 398 (97% O), 418 (95% O), 421 (71% O), 423 (52% O), 434 (56% Li), 441 (56% O), 445 (94% O), 447 (98% O), 474 (89% O), 479 (75% Li), 492 (97% O), 494 (71% Li), 503 (65% O), 505 (61% O), 531 (62% O), 534 (79% O), 537 (75% O), 545 (82% O), 545 (82% O), 551 (78% O), 595 (77% O), 595 (65% O), 607 (79% O), 608 (67% O), 887 (97% O), 890 (98% O), 892 (98% O), 893 (98% O), 905 (60% O), 912 (59% O), 915 (58% O), 922 (57% O), 973 (59% O), 979 (59% O), 982 (62% O), 1036 (57% O), 1038 (58% O), 1052 (58% O), 1059 (55% O), 1085 (56% O). In a polar crystal these are the transverse frequencies.", "Each element's frequency in cm⁻¹, if one of its atoms moved in every primitive cell, all in step, with the other atoms held, as a root mean square over sites and directions: Li 355, Ni 228, P 702 and O 570. The root mean square of all the frequencies at Γ, with the three acoustic ones as zero, is 531 cm⁻¹."]}, "run_times": {"this_calculation": ["Our DFT code, PBEsol DFPT Γ-point phonons with their ground state (28 atoms, 80 k-points, spin-polarised): 20 min on 16 vCPUs (Intel Xeon)."]}}